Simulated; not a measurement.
{"formula": "YHf4Ru5", "space_group": "P4/mmm", "property": "plasma frequency and Fermi velocity", "method": {"name": "r²SCAN", "program": "The DFT code and BoltzTraP2 26.3.1", "known_error": "In our tests on 28 metals, its plasma frequencies missed the measured ones by 13% in the median and were mostly too high, most of all in the magnets Fe and FeSn, at 1.7 and 2.6 times the measured."}, "notes": ["BoltzTraP2 interpolated the bands from 795 irreducible k-points. The sums over the Fermi surface are at 300 K, without spin–orbit coupling. The plasma frequency is Drude's, unscreened. All electrons are taken to have one mean free path λ, which isn't calculated. Correlations that make electrons heavier are left out."], "values": {"plasma_frequency_eV": 4.31, "rms_fermi_velocity_1e5_m_per_s": 7.44, "resistivity_times_mean_free_path_1e-16_ohm_m2": 20.5, "lowest_plasma_frequency_eV": 3.8, "highest_plasma_frequency_eV": 4.54, "resistivity_times_mean_free_path_along_best_axis_1e-16_ohm_m2": 18.6, "resistivity_times_mean_free_path_along_worst_axis_1e-16_ohm_m2": 25.7}, "structure": {"cell": {"a": 3.253, "c": 16.431}, "sites": [["Y", "1a", 0, 0, 0], ["Hf", "2g", 0, 0, 0.2039], ["Hf", "2g", 0, 0, 0.4015], ["Ru", "1d", 0.5, 0.5, 0.5], ["Ru", "2h", 0.5, 0.5, 0.1137], ["Ru", "2h", 0.5, 0.5, 0.306]], "relaxed_in": "r²SCAN", "starting_structure": "a calculated one from the Open Quantum Materials Database"}, "ground_state": {"method": "r²SCAN", "program": "dft", "energy_above_hull_meV_per_atom": 0, "magnetic_order": "none"}, "notes_on_the_results": {"notes": ["The plasma frequency is 4.54 eV in the ab plane and 3.80 along c, with a root mean square of 4.31. On their own k-mesh, these sums have 0.22 states per eV and atom at the Fermi level.", "The resistivity times λ is 18.6 × 10⁻¹⁶ Ω m² in the ab plane and 25.7 along c, with a harmonic mean of 20.5."]}, "run_times": {"this_property": ["r²SCAN single point with band energies (10 atoms, 288 k-points, bands at 56 k-points): 16 s on 4 vCPUs (AMD EPYC).", "r²SCAN single point with band energies, 6 runs (10 atoms, 288 k-points): from 8 s (bands at 128 k-points) to 27 s (bands at 320 k-points) on 16 vCPUs, summing to 1.8 min.", "BoltzTraP2, band interpolation and Boltzmann transport, 4 runs (10 atoms, 8 bands): from 7 s (128 irreducible k-points) to 11 s (795 irreducible k-points) on 4 vCPUs (Intel Xeon), summing to 33 s.", "Together these used 33 vCPU-minutes."]}}